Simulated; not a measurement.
{"formula": "Ac4TiO4Se4", "space_group": "C2/m", "property": "spin–orbit splittings at the band edges", "method": {"name": "r²SCAN with spin–orbit coupling", "program": "dft", "known_error": "In our tests on 11 semiconductors with no atom heavier than tellurium, r²SCAN's split-off energies were typically 5% under the measured ones (in Carrier and Wei, arXiv:cond-mat/0403409), while its gaps are usually too narrow, and its spin splittings have had only one test against measurement (Sakano et al., arXiv:1205.3005)."}, "notes": ["The bands, and so the gap, were made self-consistent with spin–orbit coupling, with no atom moved.", "The crystal has an inversion, which with time reversal keeps every level twofold, so no band's spins are split."], "values": {"r²SCAN_gap_without_the_coupling_eV": 0.89, "r²SCAN_gap_with_the_coupling_eV": 0.8, "valence_top_at": "Γ", "conduction_bottom_at": "Γ", "valence_spin_splitting_meV": 0, "valence_spin_splitting_coefficient_α_eV_Å": 0, "conduction_spin_splitting_meV": 0, "conduction_spin_splitting_coefficient_α_eV_Å": 0}, "structure": {"cell": {"a": 17.13, "b": 4.043, "c": 10.285, "beta": 118.02}, "sites": [["Ac", "4i", 0.2251, 0, 0.3195], ["Ac", "4i", 0.4771, 0, 0.6744], ["Ti", "2a", 0, 0, 0], ["O", "4i", 0.0483, 0, 0.2067], ["O", "4i", 0.3179, 0, 0.5916], ["Se", "4i", 0.1147, 0, 0.6269], ["Se", "4i", 0.3898, 0, 0.9807]], "relaxed_in": "r²SCAN", "starting_structure": "a guess, made by putting other elements into another crystal's structure, and relaxing or resizing it with learned potentials"}, "ground_state": {"method": "r²SCAN", "program": "dft", "energy_above_hull_meV_per_atom": 41, "magnetic_order": "none"}, "notes_on_the_results": {"notes": ["Without the coupling, neither edge is a threefold level that lies clear of the other bands, so no split-off energy is given.", "The remaining notes are on the crystal's structure and ground state.", "At its size, the gap in r²SCAN is typically 20 to 40% too narrow, by our tests, and can be under half the real one."]}, "run_times": {"this_property": ["r²SCAN+SOC single point with band energies (13 atoms, 60 k-points, with a search for the band edges over many further k-points): 7.2 min on 16 vCPUs (Intel Xeon)."]}}